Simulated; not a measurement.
{"formula": "Y8SiTe4S3", "space_group": "R-3m", "property": "orbital make-up of the electronic states", "method": {"name": "r²SCAN+rVV10, with Löwdin's projections of the states", "program": "our DFT code", "known_error": "In our tests on 61 crystals, our DFT code and VASP agreed within 0.05 eV on a centre and 1 point on a share nine times in ten, but another choice of orbitals often changes a share by 10 to 60% of itself, and typically moves a centre by 0.1 eV, or by 0.3 for an early metal's d and 0.7 for a metal's p."}, "notes": ["Our DFT code projects the states on free atoms' orbitals, made orthogonal by Löwdin's method, and our own script averages over energy, so counts and shares are approximate.", "A shell's centre is the mean energy of the middle 80% of its filled states, over all its element's atoms, and its marks are the means around their 10% and 90% points. Its count includes its share of the bonds, so a formally empty shell has one too.", "Energies are from the Fermi level, and states are counted down to −17 eV. A shell may have gaps between its marks, so its centre is a mean and needn't be a level. Weight in a distant band can pull a mark far out, and the centre too.", "Densities of states are of both spins, and are converged to about 5%, except beside narrow peaks and in dips. Those at the Fermi level are averaged over about 0.1 eV, so beside a steep edge they take in its tail.", "The rest of the states lies in shells that aren't named, such as most elements' outer s, or in no orbital, as between the atoms. Most metals' empty p shells aren't projected on, so their neighbours' counts and shares take in part of that weight.", "The d shell of Y is wide enough to take in part of the neighbours' states, so its weight in the filled states and at the Fermi level can be too high.", "These states are calculated without spin–orbit coupling, which would split Te 5p."], "structure": {"cell": {"a": 8.181, "c": 20.987}, "sites": [["Y", "6c", 0, 0, 0.2647], ["Y", "18h", 0.1662, 0.8338, 0.0699], ["Si", "3a", 0, 0, 0], ["Te", "3b", 0, 0, 0.5], ["Te", "9d", 0.5, 0, 0.5], ["S", "9e", 0.5, 0, 0]], "relaxed_in": "r²SCAN+rVV10", "starting_structure": "a calculated one from the Alexandria database"}, "values": {"filled_shells": {"Y 4d": {"electrons_per_atom": 2.2, "centre_eV": null, "lower_mark_eV": null, "upper_mark_eV": -0.4}, "Si 3p": {"electrons_per_atom": 3.2, "centre_eV": -2.21, "lower_mark_eV": -3.6, "upper_mark_eV": -1.6}, "Te 5s": {"electrons_per_atom": 1.6, "centre_eV": -12.44, "lower_mark_eV": -12.8, "upper_mark_eV": -11.9}, "Te 5p": {"electrons_per_atom": 4.6, "centre_eV": -4.04, "lower_mark_eV": -5.4, "upper_mark_eV": -2.6}, "S 3p": {"electrons_per_atom": 4.6, "centre_eV": -5.48, "lower_mark_eV": -6.2, "upper_mark_eV": -4.4}}, "states_at_the_fermi_level_per_eV_per_atom": 0.4, "mean_states_per_eV_per_atom_in_ranges_from_the_fermi_level": {"−1.5 to 0 eV": 0.25, "−0.3 to 0 eV": 0.33, "0 to 0.3 eV": 0.32, "0 to 1.5 eV": 0.53}, "shares_at_the_fermi_level_percent": {"Y 4d": 82, "Te 5p": 6, "S 3p": 2, "Si 3p": 2, "the rest": 7}, "states_at_the_fermi_level_per_eV_per_atom_of_its_element": {"Y 4d": 0.66, "Si 3p": 0.11, "Te 5s": 0.006, "Te 5p": 0.095, "S 3p": 0.05}}, "ground_state": {"method": "r²SCAN+rVV10", "program": "our DFT code", "energy_above_hull_meV_per_atom": 20, "magnetic_order": "none"}, "notes_on_the_results": {"notes": ["Part of Y 4d lies far down, among the s bands, which pull its lower mark down to −9.3 eV, and can pull its centre too, which comes out at −3.37 eV, so neither is given as a value.", "Within 1.5 eV of the Fermi level the density of states, per eV and atom and averaged over about 0.1 eV, is highest (0.85) at +1.45 eV. Within 1.5 eV of the Fermi level it is lowest (0.045) at the lower end of that range."]}, "run_times": {"this_property": ["Our DFT code, r²SCAN+rVV10 single point with density of states (16 atoms, 6×6×6 k-mesh, 10×10×10 k-mesh for the density of states): 45 s on 16 vCPUs (Intel Xeon)."]}}